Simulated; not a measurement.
{"formula": "V2Co3Ru", "space_group": "Cmmm", "property": "magnetic ground state among collinear orders", "method": {"name": "r²SCAN", "program": "dft", "known_error": "On metals of V to Ni other than oxides and halides in our tests, it told rightly whether a magnet has a net moment or is an antiferromagnet in 82 of 96, made strong magnets' net moments 14% too large on average, and gave moments to 13 of 22 that have no magnetic order. Its competing phases and elements may have used any of our builds. Put on one zero, their energies agreed within 0.13 meV per atom in nine of ten, but about one magnetic run in fifty ended in another state."}, "notes": ["The moments are spins alone, and a site's is that within a sphere whose radius is about 0.4 of its atom's shortest bond.", "A label such as Co1 counts that element's sites, in the structure's order.", "r²SCAN puts the magnetic metals Cr, Fe and Co too low in energy beside many of their compounds, so one that has been made can seem unstable, most of all where that element is among its competing phases.", "Plain r²SCAN's moments in the antiferromagnetic metals that we tested were about right where the measured ones are large, but 1 to 2 μB too high where those are about 2 μB or less. Plain r²SCAN also gives moments, small or large, to many metals that have no magnetic order."], "caution": "Some of these results are doubtful; see the notes after them.", "values": {"magnetic_order": "antiferromagnetic", "kind_of_order_is_decided_in_this_method": true, "net_moment_μB_per_formula_unit": 0.0, "site_moments_μB": {"Co1": [1.38, -1.38], "Co2": [1.38, -1.38]}, "list_of_orders": [{"order": "the ground state's order (spins opposed in all of the Co2–Co2 pairs at 2.55 Å, all of the Co1–Co2 pairs at 2.58 Å, all of the Co1–Co1 pairs at 3.55 Å, none at 3.60 Å and none of the Co1–Co2 pairs at 3.65 Å)", "energy_meV_per_magnetic_atom": -71}, {"order": "spins opposed in all of the Co2–Co2 pairs at 2.55 Å, all of the Co1–Co2 pairs at 2.58 Å, none of the Co1–Co1 pairs at 3.55 Å, none at 3.60 Å and none of the Co1–Co2 pairs at 3.65 Å", "energy_meV_per_magnetic_atom": -43}, {"order": "spins opposed in none of the Co2–Co2 pairs at 2.55 Å, all of the Co1–Co2 pairs at 2.58 Å, all of the Co1–Co1 pairs at 3.55 Å, none at 3.60 Å and all of the Co1–Co2 pairs at 3.65 Å (1.1 μB on Co)", "energy_meV_per_magnetic_atom": -37}, {"order": "Co and Ru opposed to V (spins opposed in all of the Co1–V pairs at 2.50 Å, none of the Co2–Co2 pairs at 2.55 Å, none of the Co1–Co2 pairs at 2.58 Å, none of the Co1–Co1 pairs at 3.55 Å, none at 3.60 Å and none of the Co1–Co2 pairs at 3.65 Å) (0.7 μB on V, 0.8 μB on Co and 0.4 μB on Ru)", "energy_meV_per_magnetic_atom": 0}]}, "structure": {"cell": {"a": 3.649, "b": 11.065, "c": 3.531}, "sites": [["V", "4i", 0, 0.3374, 0], ["Co", "2c", 0.5, 0, 0.5], ["Co", "4j", 0, 0.167, 0.5], ["Ru", "2a", 0, 0, 0]], "relaxed_in": "r²SCAN", "starting_structure": "a calculated one from the Alexandria database"}, "ground_state": {"method": "r²SCAN", "program": "dft", "energy_above_hull_meV_per_atom": 107}, "notes_on_the_results": {"notes": ["By their coarse meshes of k-points, the list's energies can be several meV off.", "Spins are opposed in all of the Co2–Co2 pairs at 2.59 Å and in all of the Co1–Co2 pairs at 2.60 Å.", "This is the lowest state found from 38 collinear starts. The list's distances and energies, per Co, are from rougher runs with fewer k-points, on the structure relaxed from parallel spins. With the two compared states relaxed and with the full k-points, this state lies 83 meV per Co below the state that parallel spins led to. Some spins of a parallel start turned over by themselves, so there is no relaxed parallel state to compare with. The list leaves out further states, from −24 up."]}}